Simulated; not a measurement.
{"formula": "VP2O7", "space_group": "P2_1/c", "property": "band gap", "method": {"name": "HSE06, without phonons or spin–orbit coupling", "program": "dft", "known_error": "In our tests on seven magnetic oxides of Ti or V, HSE06's gap was 0.9 to 2.2 eV wider than the measured one."}, "notes": ["Excitations within a partly filled d shell can absorb light far below this gap.", "The remaining notes are on the crystal's structure and ground state.", "r²SCAN+U can choose the wrong magnetic order, or give one to a crystal that really has none.", "A U can give moments to a compound with one d electron that really has none, as it does the metal SrVO₃, and VO₂, whose ions really pair."], "values": {"band_gap_eV": 2.61, "gap_type": "direct", "valence_top_at": "Γ", "conduction_bottom_at": "Γ", "least_direct_gap_eV": 2.61, "sizes_of_the_largest_moments_within_atomic_spheres_μB": {"V": 0.79}}, "structure": {"cell": {"a": 7.163, "b": 7.968, "c": 9.375, "beta": 110.47}, "sites": [["V", "4e", 0.2236, 0.0093, 0.2544], ["P", "4e", 0.1752, 0.7036, 0.4528], ["P", "4e", 0.4271, 0.2397, 0.5557], ["O", "4e", 0.0344, 0.5816, 0.3388], ["O", "4e", 0.1404, 0.6161, 0.8986], ["O", "4e", 0.169, 0.6817, 0.6109], ["O", "4e", 0.301, 0.1914, 0.3947], ["O", "4e", 0.3138, 0.1424, 0.12], ["O", "4e", 0.3899, 0.6512, 0.4534], ["O", "4e", 0.4845, 0.5868, 0.8456]], "relaxed_in": "r²SCAN+U (U = 1 eV on V)", "starting_structure": "a calculated one from the Materials Project"}, "ground_state": {"method": "r²SCAN+U", "program": "dft", "energy_above_hull_meV_per_atom": 0, "band_gap_eV": 1.01, "magnetic_order": "ferromagnetic"}, "notes_on_the_results": {"notes": ["Both edges belong to the majority spin.", "The remaining notes are on the crystal's structure and ground state.", "The gap depends on the magnetic order: on the k-points of the final runs in r²SCAN+U, an order with opposed spins at +0.8 meV per V has a gap about 0.3 eV wider than the given order's."]}, "run_times": {"this_property": ["HSE06 single point with band energies (40 atoms, 20 k-points, bands at 6 k-points, spin-polarised): 3.9 min on 16 vCPUs (Intel Xeon)."]}}